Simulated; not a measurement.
{"formula": "RhGeS3", "space_group": "P2_1/m", "property": "orbital make-up of the electronic states", "method": {"name": "r²SCAN+rVV10, with Löwdin's projections of the states", "program": "our DFT code", "known_error": "In our tests on 61 crystals, our DFT code and VASP agreed within 0.05 eV on a centre and 1 point on a share nine times in ten, but another choice of orbitals often changes a share by 10 to 60% of itself, and typically moves a centre by 0.1 eV, or by 0.3 for an early metal's d and 0.7 for a metal's p."}, "notes": ["Our DFT code projects the states on free atoms' orbitals, made orthogonal by Löwdin's method, and our own script averages over energy, so counts and shares are approximate.", "A shell's centre is the mean energy of the middle 80% of its filled states, over all its element's atoms, and its marks are the means around their 10% and 90% points. Its count includes its share of the bonds, so a formally empty shell has one too.", "Energies are from the Fermi level, and states are counted down to −12 eV, or −17 for Ge 4s, Ge 4p and S 3p. A shell may have gaps between its marks, so its centre is a mean and needn't be a level. Weight in a distant band can pull a mark far out, and the centre too.", "Densities of states are of both spins, and are converged to about 5%, except beside narrow peaks and in dips. Those at the Fermi level are averaged over about 0.1 eV, so beside a steep edge they take in its tail.", "The rest of the states lies in shells that aren't named, such as most elements' outer s, or in no orbital, as between the atoms. Most metals' empty p shells aren't projected on, so their neighbours' counts and shares take in part of that weight."], "values": {"filled_shells": {"Rh 4d": {"electrons_per_atom": 7.8, "centre_eV": -2.93, "lower_mark_eV": -5.6, "upper_mark_eV": -1.1}, "Ge 4s": {"electrons_per_atom": 1.5, "centre_eV": -8.19, "lower_mark_eV": -14.8, "upper_mark_eV": -1.4}, "Ge 4p": {"electrons_per_atom": 2.1, "centre_eV": null, "lower_mark_eV": null, "upper_mark_eV": -1.3}, "S 3p": {"electrons_per_atom": 4.4, "centre_eV": -3.87, "lower_mark_eV": -6.9, "upper_mark_eV": -1.2}}, "states_at_the_fermi_level_per_eV_per_atom": 0.33, "mean_states_per_eV_per_atom_in_ranges_from_the_fermi_level": {"−1.5 to 0 eV": 0.56, "−0.3 to 0 eV": 0.36, "0 to 0.3 eV": 0.21, "0 to 1.5 eV": 0.22}, "shares_at_the_fermi_level_percent": {"S 3p": 47, "Rh 4d": 19, "Ge 4s": 15, "Ge 4p": 11, "the rest": 7}, "states_at_the_fermi_level_per_eV_per_atom_of_its_element": {"Rh 4d": 0.32, "Ge 4s": 0.25, "Ge 4p": 0.18, "S 3p": 0.26}}, "structure": {"cell": {"a": 6.081, "b": 3.501, "c": 8.617, "beta": 90.69}, "sites": [["Rh", "2e", 0.0794, 0.25, 0.1722], ["Ge", "2e", 0.4161, 0.25, 0.8002], ["S", "2e", 0.0765, 0.25, 0.6804], ["S", "2e", 0.4049, 0.25, 0.3276], ["S", "2e", 0.7796, 0.25, 0.9883]], "relaxed_in": "r²SCAN+rVV10", "starting_structure": "a calculated one from the Alexandria database"}, "ground_state": {"method": "r²SCAN+rVV10", "program": "our DFT code", "energy_above_hull_meV_per_atom": 71, "magnetic_order": "none"}, "notes_on_the_results": {"notes": ["Part of Ge 4p lies far down, among the s bands, which pull its lower mark down to −14.1 eV, and can pull its centre too, which comes out at −6.26 eV, so neither is given as a value.", "Within 1.5 eV of the Fermi level the density of states, per eV and atom and averaged over about 0.1 eV, is highest (1.21) at −1.40 eV. It stays above half of that from −2.93 to −0.93 eV, which reaches beyond those 1.5 eV. Within 1.5 eV of the Fermi level it is lowest (0.089) at +1.00 eV."]}, "run_times": {"this_property": ["Our DFT code, r²SCAN+rVV10 single point with density of states (10 atoms, 240 k-points, 1,672-point k-mesh for the density of states): 30 s on 16 vCPUs (AMD EPYC)."]}}